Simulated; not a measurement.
{"formula": "Sr4Nb2O9", "space_group": "P6_3/m", "property": "point defect", "of": {"defect": "Li on Sr's site", "site": ["Sr", "4f", "1/3", "2/3", 0.1389]}, "method": {"name": "r²SCAN supercell at one k-point, searched from several starting structures in PBEsol, corrected for its size, and set against HSE06's band edges", "program": "VASP 6.6.1, with our DFT code for the band edges and the permittivity, and pydefect 0.10.1 for the correction", "known_error": "Twenty-four acceptors' levels were 0.26 eV from measured ones on average, and mostly too deep; formation energies were 0.5 eV off for Schottky and Frenkel pairs, nearly all in halides, and a like calculation of neutral oxygen vacancies was 0.8 eV off."}, "notes": ["Charges from +1 to −1 were calculated, in a supercell of 90 atoms whose images lie 10.2 Å apart. There, at one mean-value k-point, away from Γ, VASP relaxed ten defect structures with PBEsol, and then, with r²SCAN, the best at each charge that the defect held. A relaxation stops, often at its first step in the second functional, once it is predicted to gain under 4 meV more in the first or 8 meV in the second, and that gain is counted. One that runs out of steps may have up to 50 meV left. The size correction (after Kumagai and Oba) uses a static permittivity of 16.5 to 19.6 by axis. Of three sites it is on the one that is lowest at a charge of −1, by 0.37 and 0.61 eV in PBEsol. Its other charges were started only there, and on another site its levels may differ. Of the five sites that Sr has, only three were calculated.", "The remaining notes are on the crystal's structure and ground state.", "In a wide-gap oxide of Ti, V, Nb, Ta, Mo or W, the gap in r²SCAN is typically 0 to 15% below the measured edge of absorption, by our tests."], "structure": {"cell": {"a": 5.883, "c": 15.692}, "sites": [["Sr", "2a", 0, 0, 0.25], ["Sr", "2b", 0, 0, 0], ["Sr", "4f", "1/3", "2/3", 0.1389], ["Nb", "4f", "1/3", "2/3", 0.6542], ["O", "6h", 0.448, 0.0374, 0.25], ["O", "12i", 0.0826, 0.3501, 0.6032]], "relaxed_in": "r²SCAN", "starting_structure": "a calculated one from the Materials Project"}, "values": {"host_band_gap_eV": 5.42, "stable_charges": [1, -1], "further_charges_may_be_stable": true, "transition_levels": [{"charges": "+1/-1", "above_valence_band_eV": 1.17, "below_conduction_band_eV": 4.25}], "formation_energy_with_fermi_level_at_valence_band_top_eV": {"+1": 0.94, "0": 2.19, "-1": 3.28}, "formation_energy_with_fermi_level_in_mid_gap_eV": 0.58, "growth_for_these_energies": {"favours_the_defect": "most", "chemical_potentials_from_elements_at_0_K_eV": {"Li": -2.6, "Sr": -5.0}, "in_equilibrium_with": ["O₂ gas at 1000 K and 1 bar", "solid Sr₅Nb₄O₁₅ from the Materials Project", "solid LiSr₃NbO₆ from the Materials Project"]}, "capture_of_a_carrier": {"charge_before": 0, "captures": "electron", "zero_phonon_line_eV": 4.32, "relaxation_energy_eV": 1.59, "mean_phonon_energy_meV": 54, "huang_rhys_factor": 29.5, "classical_barrier_to_nonradiative_capture_eV": 1.17, "emission_peak_if_radiative_eV": 2.73, "emission_width_at_300_K_eV": 0.78}}, "ground_state": {"method": "r²SCAN", "program": "our DFT code", "energy_above_hull_meV_per_atom": 0, "magnetic_order": "none"}, "notes_on_the_results": {"notes": ["Aligned by the mean electrostatic potential, HSE06's valence-band top lies 0.75 eV below r²SCAN's, and its conduction-band bottom 0.36 eV above r²SCAN's, whose gap is 4.30 eV with the supercell's settings. Unless it is said below, a deep level stays put while those edges move, so its depth changes by that edge's shift.", "The level (+1/−1) takes more than one electron at once, but there the charge 0 lies 0.07 eV higher, so near that a negative U isn't shown.", "At a charge of −1, it has 5 O at 2.10 to 2.52 Å, where Sr had 6 O at 2.46 to 2.60 Å. At a charge of +1, it has 5 O at 2.11 to 2.60 Å, where Sr had 6 O at 2.46 to 2.60 Å, and lies 0.6 Å off the site, and one O atom has moved 1.3 Å towards the defect's site.", "At a charge of 0 the defect can capture an electron from the conduction-band bottom, which frees 4.32 eV. The atoms then move, by 5.4 amu^½ Å in mass-weighted distance, and give 1.59 eV to phonons, so the emission peaks at 2.73 eV. Of that relaxation, 0.29 eV is the correction for the cell's size, mostly for the ions' polarisation beyond it. The motion and its forces are only those within the cell. By the forces that set off that motion, the phonons' mean energy is 54 meV, and so the Huang–Rhys factor is 29. That makes the band 0.69 eV wide at half its height in the cold, and 0.78 eV at 300 K. The two states' parabolas cross 1.2 eV up, which is the classical barrier to capture without light. Any error in HSE06's gap passes into these energies. This capture is at the level (0/−1), 1.10 eV above the valence-band top and 4.32 eV below the conduction-band bottom. That isn't among the levels above, since the state at a charge of 0 misses being stable by 0.07 eV where it comes nearest. In that state, with one unpaired electron and 84% of the atoms' spin on two O, it has 5 O at 2.17 to 2.45 Å, where Sr had 6 O at 2.46 to 2.60 Å, and lies 0.3 Å off the site. Stiff modes rule the phonons' mean energy, so the Huang–Rhys factor is a lower bound. The electron is taken from its band's edge, though by this method it first traps itself in this crystal, by 0.85 eV, which would lower the zero-phonon line by as much. In our tests in GaN, this method's emission peaks were 0.15 to 0.9 eV too low.", "O₂ is taken as no richer than at 1000 K and 1 bar, and all else is at 0 K. With the Fermi level less than 2.13 eV below the conduction-band bottom its energy is below zero, so it would form until it had pushed the Fermi level back.", "Places off the site weren't searched at a charge of −1, and so small an ion may lie lower at one. This Li has no valence electron left to give once the defect's charge is −1, so at +1 the further holes are on the host's atoms, some of which may have formed a new bond. Only the nearest neighbours are listed, so longer bonds may be left out. In such a compound of Nb, HSE06's gap may be too wide as well as too narrow, and the levels' depths err with it. The edges' error also passes into the formation energies of charged states, and of those with a shallow or localised carrier.", "The remaining notes are on the crystal's structure and ground state.", "The crystal's relaxation began in space group P-1 with 30 atoms in the primitive cell, and ended within 0.03 Å of the higher symmetry of space group P6_3/m."]}, "run_times": {"this_property": ["Our DFT code, r²SCAN single point, 2 runs (30 atoms): 16 s (24 k-points) and 48 s (112 k-points) on 16 vCPUs (Intel Xeon).", "Our DFT code, HSE06 single point with band energies (30 atoms, 16 k-points, bands at 1 k-point): 4.0 min on 16 vCPUs (Intel Xeon).", "Our DFT code, r²SCAN single point with band energies (30 atoms, 50 k-points, bands at 4 k-points): 13 s on 16 vCPUs (Intel Xeon).", "Our DFT code, r²SCAN DFPT Γ-point phonons, permittivity and Born charges with their ground state (30 atoms, 24 k-points, 32-point k-mesh for the field's response in a reduced basis): 37 min on 16 vCPUs (Intel Xeon).", "pydefect, finite-size charge corrections, 11 runs: 2 to 3 s each on 4 vCPUs (AMD EPYC), summing to 27 s.", "Its runs, timed or not, include those on the perfect crystal, and any on an element, but not those behind its hull of competing phases."]}}